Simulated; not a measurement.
{"formula": "C13H16O4", "space_group": "P2_1", "property": "electric field gradients and quadrupole couplings", "method": {"name": "r²SCAN+rVV10", "program": "dft", "known_error": "In our tests on 74 crystals, 83 quadrupole couplings of various elements lay typically 10% from the measured ones, and within 25% four times in five, though small ones can be far off."}, "notes": ["The gradients are for atoms at rest. Vzz is the tensor's principal value of largest size. A coupling is the size of eQVzz/h, for the isotope's tabulated quadrupole moment Q (Stone, IAEA, INDC(NDS)-0833, 2021). A site's number counts its element's sites in the structure's order.", "Our tests had no ²H. Where water or a CH₃, NH₃ or NH₄ group turns, a measured coupling is an average, and can be far smaller.", "The remaining notes are on the crystal's structure and ground state.", "In a crystal of molecules, the gap in r²SCAN+rVV10 was typically 35 to 45% narrower than by G₀W₀ in our tests."], "caution": "Some of these results are doubtful; see the notes after them.", "structure": {"cell": {"a": 7.689, "b": 6.241, "c": 11.865, "beta": 95.84}, "sites": [["C", "2a", 0.0103, 0, 0.2803], ["C", "2a", 0.0348, 0.7123, 0.7821], ["C", "2a", 0.1204, 0.3167, 0.1677], ["C", "2a", 0.1308, 0.2444, 0.048], ["C", "2a", 0.1475, 0.3809, 0.6905], ["C", "2a", 0.2101, 0.6044, 0.5208], ["C", "2a", 0.2403, 0.4233, 0.6039], ["C", "2a", 0.2686, 0.8501, 0.6853], ["C", "2a", 0.2491, 0.1185, 0.006], ["C", "2a", 0.2804, 0.8639, 0.2301], ["C", "2a", 0.3096, 0.8068, 0.5666], ["C", "2a", 0.3681, 0.803, 0.1284], ["C", "2a", 0.4079, 0.0148, 0.0668], ["H", "2a", 0.0235, 0.3014, 0.9887], ["H", "2a", 0.0712, 0.6427, 0.5044], ["H", "2a", 0.0979, 0.0397, 0.3558], ["H", "2a", 0.0938, 0.4888, 0.1673], ["H", "2a", 0.1436, 0.6913, 0.8481], ["H", "2a", 0.1907, 0.2541, 0.7494], ["H", "2a", 0.2421, 0.2899, 0.2222], ["H", "2a", 0.2275, 0.0808, 0.9161], ["H", "2a", 0.2568, 0.562, 0.4397], ["H", "2a", 0.272, 0.9441, 0.5123], ["H", "2a", 0.2854, 0.6987, 0.0719], ["H", "2a", 0.3581, 0.3297, 0.5984], ["H", "2a", 0.4508, 0.7864, 0.5687], ["H", "2a", 0.4759, 0.1227, 0.1291], ["H", "2a", 0.4901, 0.721, 0.1561], ["H", "2a", 0.4988, 0.9736, 0.0053], ["O", "2a", 0.0931, 0.8439, 0.693], ["O", "2a", 0.1045, 0.8701, 0.2067], ["O", "2a", 0.3554, 0.9195, 0.3199], ["O", "2a", 0.3738, 0.8825, 0.7662]], "relaxed_in": "r²SCAN+rVV10", "starting_structure": "a measured one from the Crystallography Open Database"}, "values": {"sites": {"C1": {"Vzz_1e21_V_per_m2": 4.43, "asymmetry": 0.29}, "C2": {"Vzz_1e21_V_per_m2": 4.45, "asymmetry": 0.29}, "C3": {"Vzz_1e21_V_per_m2": 0.92, "asymmetry": 0.93}, "C4": {"Vzz_1e21_V_per_m2": 2.57, "asymmetry": 0.69}, "C5": {"Vzz_1e21_V_per_m2": 2.15, "asymmetry": 0.9}, "C6": {"Vzz_1e21_V_per_m2": 1.1, "asymmetry": 0.94}, "C7": {"Vzz_1e21_V_per_m2": 3.04, "asymmetry": 0.41}, "C8": {"Vzz_1e21_V_per_m2": -4.08, "asymmetry": 0.94}, "C9": {"Vzz_1e21_V_per_m2": 2.59, "asymmetry": 0.57}, "C10": {"Vzz_1e21_V_per_m2": -4.01, "asymmetry": 0.84}, "C11": {"Vzz_1e21_V_per_m2": 1.08, "asymmetry": 0.88}, "C12": {"Vzz_1e21_V_per_m2": -1.14, "asymmetry": 0.65}, "C13": {"Vzz_1e21_V_per_m2": 1.48, "asymmetry": 0.76}, "H1": {"Vzz_1e21_V_per_m2": 2.77, "asymmetry": 0.07, "isotope": "2H", "quadrupole_coupling_size_MHz": 0.192, "highest_NQR_line_MHz": 0.147}, "H2": {"Vzz_1e21_V_per_m2": 2.74, "asymmetry": 0.03, "isotope": "2H", "quadrupole_coupling_size_MHz": 0.189, "highest_NQR_line_MHz": 0.143}, "H3": {"Vzz_1e21_V_per_m2": 2.63, "asymmetry": 0.04, "isotope": "2H", "quadrupole_coupling_size_MHz": 0.181, "highest_NQR_line_MHz": 0.138}, "H4": {"Vzz_1e21_V_per_m2": 2.69, "asymmetry": 0.02, "isotope": "2H", "quadrupole_coupling_size_MHz": 0.186, "highest_NQR_line_MHz": 0.14}, "H5": {"Vzz_1e21_V_per_m2": 2.59, "asymmetry": 0.05, "isotope": "2H", "quadrupole_coupling_size_MHz": 0.179, "highest_NQR_line_MHz": 0.136}, "H6": {"Vzz_1e21_V_per_m2": 2.86, "asymmetry": 0.08, "isotope": "2H", "quadrupole_coupling_size_MHz": 0.198, "highest_NQR_line_MHz": 0.152}, "H7": {"Vzz_1e21_V_per_m2": 2.68, "asymmetry": 0.01, "isotope": "2H", "quadrupole_coupling_size_MHz": 0.185, "highest_NQR_line_MHz": 0.14}, "H8": {"Vzz_1e21_V_per_m2": 2.83, "asymmetry": 0.06, "isotope": "2H", "quadrupole_coupling_size_MHz": 0.195, "highest_NQR_line_MHz": 0.149}, "H9": {"Vzz_1e21_V_per_m2": 2.77, "asymmetry": 0.02, "isotope": "2H", "quadrupole_coupling_size_MHz": 0.191, "highest_NQR_line_MHz": 0.144}, "H10": {"Vzz_1e21_V_per_m2": 2.76, "asymmetry": 0.02, "isotope": "2H", "quadrupole_coupling_size_MHz": 0.191, "highest_NQR_line_MHz": 0.144}, "H11": {"Vzz_1e21_V_per_m2": 2.76, "asymmetry": 0.02, "isotope": "2H", "quadrupole_coupling_size_MHz": 0.19, "highest_NQR_line_MHz": 0.144}, "H12": {"Vzz_1e21_V_per_m2": 2.83, "asymmetry": 0.08, "isotope": "2H", "quadrupole_coupling_size_MHz": 0.196, "highest_NQR_line_MHz": 0.151}, "H13": {"Vzz_1e21_V_per_m2": 2.77, "asymmetry": 0.04, "isotope": "2H", "quadrupole_coupling_size_MHz": 0.191, "highest_NQR_line_MHz": 0.145}, "H14": {"Vzz_1e21_V_per_m2": 2.64, "asymmetry": 0.02, "isotope": "2H", "quadrupole_coupling_size_MHz": 0.183, "highest_NQR_line_MHz": 0.138}, "H15": {"Vzz_1e21_V_per_m2": 2.74, "asymmetry": 0.03, "isotope": "2H", "quadrupole_coupling_size_MHz": 0.19, "highest_NQR_line_MHz": 0.143}, "H16": {"Vzz_1e21_V_per_m2": 2.74, "asymmetry": 0.03, "isotope": "2H", "quadrupole_coupling_size_MHz": 0.189, "highest_NQR_line_MHz": 0.144}, "O1": {"Vzz_1e21_V_per_m2": 16.8, "asymmetry": 0.92, "Vzz_axis": "at 36° to its shortest bond (to C)", "isotope": "17O", "quadrupole_coupling_size_MHz": 10.4, "highest_NQR_line_MHz": 2.79}, "O2": {"Vzz_1e21_V_per_m2": 15.5, "asymmetry": 0.51, "Vzz_axis": "at 34° to its shortest bond (to C)", "isotope": "17O", "quadrupole_coupling_size_MHz": 9.62, "highest_NQR_line_MHz": 2.76}, "O3": {"Vzz_1e21_V_per_m2": -14.5, "asymmetry": 0.03, "Vzz_axis": "at 89° to its shortest bond (to C)", "isotope": "17O", "quadrupole_coupling_size_MHz": 8.97, "highest_NQR_line_MHz": 2.69}, "O4": {"Vzz_1e21_V_per_m2": -15.4, "asymmetry": 0.18, "Vzz_axis": "at 89° to its shortest bond (to C)", "isotope": "17O", "quadrupole_coupling_size_MHz": 9.53, "highest_NQR_line_MHz": 2.84}}}, "ground_state": {"method": "r²SCAN+rVV10", "program": "dft", "energy_above_hull_meV_per_atom": 209, "magnetic_order": "none"}, "notes_on_the_results": {"notes": ["By Löwdin's projections, O1's p orbital along the axis of Vzz holds 1.27 electrons, and the two across it 1.73 each on average; O2's p orbital along the axis of Vzz holds 1.27 electrons, and the two across it 1.71 each on average; O4's p orbital along the axis of Vzz holds 1.82 electrons, and the two across it 1.46 each on average. These counts move charge from anions to cations, so they compare only between sites with like neighbours, and to about 0.03 electron. In our tests such counts followed large changes of a gradient, but not always those of about 10%.", "Where the asymmetry is near 1, Vzz's sign and axis say little.", "The remaining notes are on the crystal's structure and ground state.", "Its volume ends 5% smaller than in the measured structure from which it began. The calculation leaves out thermal and zero-point expansion."]}, "run_times": {"this_property": ["r²SCAN+rVV10 single point with electric field gradients (66 atoms, 72 k-points): 14 s on 16 vCPUs (AMD EPYC).", "r²SCAN+rVV10 single point (66 atoms, 72 k-points): 38 s on 16 vCPUs (Intel Xeon).", "Together these used 14 vCPU-minutes."]}}